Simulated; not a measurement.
{"series": "Reduction of M(VI) with 4 × fluoride, at a net charge of −2, to M(V), with a proton for each electron", "what_changes": "the element M", "about": "These values are gathered from the members' own records, and the series may have further members that aren't given here. A pair of members is compared in the methods that have both. The methods disagree on it if two put it in opposite orders, each by more than any stated margin, and it's otherwise too close to tell if one is within that margin. Signs are counted likewise. A percentage is null where the mean size is within the margin. Agreement between methods doesn't show that they're right.", "quantities": [{"quantity": "standard potential against the hydrogen electrode, in V, with 12 outer waters", "methods_and_checks": ["Single points in def2-TZVPD and SMD water, with any CCSD(T) in a local approximation (DLPNO) and near its basis limit, on B3LYP-D4's structures and vibrations of the lowest forms that a learned potential proposed, at 25 °C. Any CCSD(T) has ωB97M-V's outer waters. All methods share their arrangements, which scatter by about 6 kJ/mol a solute, so small differences between members may be chance. Against 76 potentials that were measured, or follow from measured constants, ωB97M-V's values with 12 outer waters were 0.20 V off on average (34% of their mean size), with a mean error of +0.12. The other methods' average misses were: PBE0-D3(BJ) 0.19, r²SCAN-D4 0.31, CCSD(T) 0.08 (on 12). Between like-charged cases that differ only in the ion or the ligand, the 104 changes were off by 35% of their measured mean size, and 96% of the 83 of 0.2 V or more had the right sign. Within one oxidation state, the 46 changes were off by 14% of their measured mean size, and 100% of the 35 of 0.2 V or more had the right sign. The check of ωB97M-V, whose marks were 0.3 V, 50% and 85%, was passed."], "members": [{"member": "Mo", "note": "[MoO₂F₄]²⁻ + H⁺ + e⁻ ⇌ [MoOF₄(OH)]²⁻.", "ωB97M-V": 0.35, "PBE0-D3(BJ)": 0.26, "r²SCAN-D4": -0.13}, {"member": "W", "note": "[WO₂F₄]²⁻ + H⁺ + e⁻ ⇌ [WOF₄(OH)]²⁻.", "ωB97M-V": -0.28, "PBE0-D3(BJ)": -0.39, "r²SCAN-D4": -0.7}], "agreement": {"margin": 0.05, "all methods": {"on_each_member's_sign": {"agree": 1, "disagree": 1}, "on_each_pair's_order": {"agree": 1, "disagree": 0}}, "PBE0-D3(BJ) against ωB97M-V": {"on_each_member's_sign": {"agree": 2, "disagree": 0}, "on_each_pair's_order": {"agree": 1, "disagree": 0}, "mean_difference": -0.1, "mean_absolute_difference_as_percent_of_the_mean_size": 31.7, "mean_absolute_difference_in_changes_between_members_as_percent_of_their_mean_size": 3.2}, "r²SCAN-D4 against ωB97M-V": {"on_each_member's_sign": {"agree": 1, "disagree": 1}, "on_each_pair's_order": {"agree": 1, "disagree": 0}, "mean_difference": -0.45, "mean_absolute_difference_as_percent_of_the_mean_size": 142.9, "mean_absolute_difference_in_changes_between_members_as_percent_of_their_mean_size": 9.5}}}, {"quantity": "standard potential against the hydrogen electrode, in V, with no outer waters", "methods_and_checks": ["Single points in def2-TZVPD and SMD water, with any CCSD(T) in a local approximation (DLPNO) and near its basis limit, on B3LYP-D4's structures and vibrations of the lowest forms that a learned potential proposed, at 25 °C. Each species' form was chosen by ωB97M-V, allowing for outer waters, and so needn't be its lowest without them, or in another method. Against 76 potentials that were measured, or follow from measured constants, ωB97M-V's values with no outer waters were 0.47 V off on average (83% of their mean size), with a mean error of +0.43. The other methods' average misses were: PBE0-D3(BJ) 0.36, r²SCAN-D4 0.27, LC-ωPBE-D3(BJ) 0.44, CCSD(T) 0.29 (on 12). Between like-charged cases that differ only in the ion or the ligand, the 104 changes were off by 29% of their measured mean size, and 99% of the 83 of 0.2 V or more had the right sign. Within one oxidation state, the 46 changes were off by 18% of their measured mean size, and 100% of the 35 of 0.2 V or more had the right sign. The check of ωB97M-V, whose marks were 0.3 V, 50% and 85%, was missed."], "members": [{"member": "Mo", "note": "[MoO₂F₄]²⁻ + H⁺ + e⁻ ⇌ [MoOF₄(OH)]²⁻.", "ωB97M-V": 0.36, "PBE0-D3(BJ)": 0.2, "r²SCAN-D4": -0.18, "LC-ωPBE-D3(BJ)": 0.43}, {"member": "W", "note": "[WO₂F₄]²⁻ + H⁺ + e⁻ ⇌ [WOF₄(OH)]²⁻.", "ωB97M-V": -0.42, "PBE0-D3(BJ)": -0.54, "r²SCAN-D4": -0.84, "LC-ωPBE-D3(BJ)": -0.34}], "agreement": {"margin": 0.05, "all methods": {"on_each_member's_sign": {"agree": 1, "disagree": 1}, "on_each_pair's_order": {"agree": 1, "disagree": 0}}, "PBE0-D3(BJ) against ωB97M-V": {"on_each_member's_sign": {"agree": 2, "disagree": 0}, "on_each_pair's_order": {"agree": 1, "disagree": 0}, "mean_difference": -0.14, "mean_absolute_difference_as_percent_of_the_mean_size": 35.9, "mean_absolute_difference_in_changes_between_members_as_percent_of_their_mean_size": 5.1}, "r²SCAN-D4 against ωB97M-V": {"on_each_member's_sign": {"agree": 1, "disagree": 1}, "on_each_pair's_order": {"agree": 1, "disagree": 0}, "mean_difference": -0.48, "mean_absolute_difference_as_percent_of_the_mean_size": 123.1, "mean_absolute_difference_in_changes_between_members_as_percent_of_their_mean_size": 15.4}, "LC-ωPBE-D3(BJ) against ωB97M-V": {"on_each_member's_sign": {"agree": 2, "disagree": 0}, "on_each_pair's_order": {"agree": 1, "disagree": 0}, "mean_difference": 0.075, "mean_absolute_difference_as_percent_of_the_mean_size": 19.2, "mean_absolute_difference_in_changes_between_members_as_percent_of_their_mean_size": 1.3}}}]}